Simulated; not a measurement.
{"formula": "RuPS", "space_group": "P2_1/c", "property": "infrared spectrum", "method": {"name": "r²SCAN, from the harmonic vibrations at Γ and the Born charges", "program": "dft", "known_error": "In our tests of r²SCAN on 200 measured infrared and Raman lines of 41 crystals, half of the frequencies were within 1.6% and nine in ten within 7%, soft ones worst, but no intensity was compared with a measurement."}, "notes": ["By symmetry, the optical modes are 9Ag + 9Bg, seen in Raman spectra alone; and 8Au + 7Bu, seen in infrared spectra alone.", "Only a few kinds of bond are examined in naming a mode's motion, so it may also stretch others.", "The lines are at their harmonic, transverse frequencies. Stability away from Γ wasn't calculated. Intensities are areas, averaged over directions and for a mole of the formula as it's written. A relative one has the largest as 100, and is null where symmetry forbids the line. Brackets give the direction of the field that is absorbed. Only the main shares of the kinetic energy are given."], "caution": "The crystal's structure or ground state is in some doubt; see the notes after the results.", "values": {"infrared_active_lines": 15, "strongest_line_cm-1": 327, "its_intensity_km_per_mol": 563, "total_intensity_km_per_mol": 1960, "highest_polar_longitudinal_frequency_cm-1": 458, "lines": [{"frequency_cm-1": 178, "symmetry": "Bg", "relative_intensity": null, "raman_active": true, "kinetic_energy": "Ru 65%, S 21%"}, {"frequency_cm-1": 183, "symmetry": "Ag", "relative_intensity": null, "raman_active": true, "kinetic_energy": "Ru 61%, P 20%, S 19%"}, {"frequency_cm-1": 186, "symmetry": "Au (∥ b)", "relative_intensity": 0, "raman_active": false, "kinetic_energy": "Ru 88%"}, {"frequency_cm-1": 196, "symmetry": "Ag", "relative_intensity": null, "raman_active": true, "kinetic_energy": "Ru 81%"}, {"frequency_cm-1": 199, "symmetry": "Bg", "relative_intensity": null, "raman_active": true, "kinetic_energy": "Ru 76%"}, {"frequency_cm-1": 206, "symmetry": "Au (∥ b)", "relative_intensity": 0, "raman_active": false, "kinetic_energy": "Ru 79%"}, {"frequency_cm-1": 234, "symmetry": "Bu (⊥ b)", "relative_intensity": 0, "raman_active": false, "kinetic_energy": "Ru 99%"}, {"frequency_cm-1": 272, "symmetry": "Ag", "relative_intensity": null, "raman_active": true, "kinetic_energy": "Ru 90%"}, {"frequency_cm-1": 273, "symmetry": "Bg", "relative_intensity": null, "raman_active": true, "kinetic_energy": "Ru 90%"}, {"frequency_cm-1": 289, "symmetry": "Au (∥ b)", "relative_intensity": 5, "raman_active": false, "kinetic_energy": "S 53%, P 35%"}, {"frequency_cm-1": 294, "symmetry": "Bg", "relative_intensity": null, "raman_active": true, "kinetic_energy": "Ru 39%, P 36%, S 25%"}, {"frequency_cm-1": 296, "symmetry": "Ag", "relative_intensity": null, "raman_active": true, "kinetic_energy": "P 47%, Ru 32%, S 22%"}, {"frequency_cm-1": 310, "symmetry": "Au (∥ b)", "relative_intensity": 41, "raman_active": false, "kinetic_energy": "P 46%, S 30%, Ru 25%"}, {"frequency_cm-1": 317, "symmetry": "Ag", "relative_intensity": null, "raman_active": true, "kinetic_energy": "S 72%, P 23%", "motion": "stretches Ru–S"}, {"frequency_cm-1": 319, "symmetry": "Bu (⊥ b)", "relative_intensity": 50, "raman_active": false, "kinetic_energy": "S 50%, P 33%, Ru 17%"}, {"frequency_cm-1": 325, "symmetry": "Bg", "relative_intensity": null, "raman_active": true, "kinetic_energy": "S 80%", "motion": "stretches Ru–S"}, {"frequency_cm-1": 327, "symmetry": "Bu (⊥ b)", "relative_intensity": 100, "raman_active": false, "kinetic_energy": "P 35%, S 33%, Ru 32%"}, {"frequency_cm-1": 346, "symmetry": "Ag", "relative_intensity": null, "raman_active": true, "kinetic_energy": "P 69%, Ru 21%"}, {"frequency_cm-1": 347, "symmetry": "Bu (⊥ b)", "relative_intensity": 34, "raman_active": false, "kinetic_energy": "P 73%, S 17%"}, {"frequency_cm-1": 349, "symmetry": "Au (∥ b)", "relative_intensity": 33, "raman_active": false, "kinetic_energy": "P 74%, Ru 18%"}, {"frequency_cm-1": 350, "symmetry": "Bg", "relative_intensity": null, "raman_active": true, "kinetic_energy": "P 66%, S 21%"}, {"frequency_cm-1": 366, "symmetry": "Bg", "relative_intensity": null, "raman_active": true, "kinetic_energy": "P 83%"}, {"frequency_cm-1": 368, "symmetry": "Ag", "relative_intensity": null, "raman_active": true, "kinetic_energy": "P 79%"}, {"frequency_cm-1": 381, "symmetry": "Ag", "relative_intensity": null, "raman_active": true, "kinetic_energy": "S 60%, P 39%", "motion": "stretches P–S"}, {"frequency_cm-1": 388, "symmetry": "Bu (⊥ b)", "relative_intensity": 30, "raman_active": false, "kinetic_energy": "P 61%, S 34%"}, {"frequency_cm-1": 392, "symmetry": "Au (∥ b)", "relative_intensity": 3, "raman_active": false, "kinetic_energy": "P 54%, S 40%"}, {"frequency_cm-1": 405, "symmetry": "Au (∥ b)", "relative_intensity": 11, "raman_active": false, "kinetic_energy": "S 51%, P 46%", "motion": "stretches P–S"}, {"frequency_cm-1": 405, "symmetry": "Bu (⊥ b)", "relative_intensity": 17, "raman_active": false, "kinetic_energy": "S 48%, P 46%", "motion": "stretches P–S"}, {"frequency_cm-1": 421, "symmetry": "Ag", "relative_intensity": null, "raman_active": true, "kinetic_energy": "S 88%", "motion": "stretches Ru–S"}, {"frequency_cm-1": 436, "symmetry": "Bg", "relative_intensity": null, "raman_active": true, "kinetic_energy": "S 58%, P 42%", "motion": "stretches P–S"}, {"frequency_cm-1": 445, "symmetry": "Au (∥ b)", "relative_intensity": 10, "raman_active": false, "kinetic_energy": "S 79%", "motion": "stretches Ru–S"}, {"frequency_cm-1": 447, "symmetry": "Bu (⊥ b)", "relative_intensity": 14, "raman_active": false, "kinetic_energy": "S 78%", "motion": "stretches Ru–S"}, {"frequency_cm-1": 481, "symmetry": "Bg", "relative_intensity": null, "raman_active": true, "kinetic_energy": "S 73%, P 27%", "motion": "stretches Ru–S"}]}, "structure": {"cell": {"a": 5.747, "b": 5.772, "c": 5.812, "beta": 110.7}, "sites": [["Ru", "4e", 0.226, 0.0023, 0.2073], ["P", "4e", 0.3489, 0.1216, 0.6278], ["S", "4e", 0.1646, 0.6211, 0.309]], "relaxed_in": "r²SCAN", "starting_structure": "a calculated one from the Materials Project"}, "ground_state": {"method": "r²SCAN", "program": "dft", "energy_above_hull_meV_per_atom": 92, "magnetic_order": "none"}, "notes_on_the_results": {"notes": ["The Born charges, as means over directions and each element's atoms, are −4.96 for Ru, 3.05 for P and 1.90 for S.", "The remaining notes are on the crystal's structure and ground state.", "The crystal lies 92 meV per atom above another structure of this formula, one from our own calculations in space group P2_1/c too but with its atoms arranged differently.", "At its size, the gap in r²SCAN is typically 20 to 40% too narrow, by our tests, and can be under half the real one."]}, "run_times": {"this_property": ["r²SCAN DFPT Γ-point phonons, permittivity and Born charges with their ground state (12 atoms, 150 k-points, further k-points of its own for the field's response): 54 s on 16 vCPUs (AMD EPYC)."]}}